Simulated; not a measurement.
{"formula": "Y3Rh4Sn4", "space_group": "Immm", "property": "relaxed structure and formation energy", "method": {"name": "r²SCAN", "program": "dft", "known_error": "On alloys and other crystals with few anions or none in our tests, it missed measured formation enthalpies by 0.05 eV per atom and volumes by 1.5% on average. Its competing phases and elements may have used any of our builds. Put on one zero, their energies agreed within 0.13 meV per atom in nine of ten, but about one magnetic run in fifty ended in another state."}, "notes": ["The values with spin–orbit coupling rest on a further run, with no atom moved. All the others leave it out.", "The hull is built from a list of measured and predicted phases of these elements, in the same method. Most of those were relaxed by a learned potential and then loosely by DFT, which in a few left the potential's cell as it was.", "In our tests the cohesive energies of 22 transition metals missed by 0.4 eV per atom on average, and a compound carries its elements' errors in proportion.", "The states at the Fermi level are averaged over about 0.1 eV.", "A label such as Y1 counts that element's sites, in the structure's order.", "The formation energy is relative to hcp Y (ferromagnetic in r²SCAN, unlike the real metal; the moments lower that metal by about 40 meV per Y atom), fcc Rh and grey Sn.", "Our list of phases has no other structure of this formula, so none was compared.", "r²SCAN puts grey tin, the reference for Sn, about 0.1 eV per atom too far below white tin, the metal (against the real difference in Mehl et al., arXiv:2010.07168). So a metal's formation energy can be about 0.1 eV too high for each Sn atom, as our fit to measured intermetallics also finds, with a wide scatter. That changes its energy above the hull only where elemental Sn is a competing phase."], "values": {"formation_energy_eV_per_atom": -0.74, "energy_above_hull_meV_per_atom": 147, "cohesive_energy_eV_per_atom": 5.03, "band_gap_eV": 0.0, "states_at_fermi_level_per_eV_per_atom": 0.52, "unenhanced_sommerfeld_coefficient_mJ_per_K2_per_mol_of_atoms": 1.22, "density_g_per_cm3": 8.1, "volume_Å3_per_atom": 21.5, "magnetic_order": "none", "formation_energy_with_spin_orbit_eV_per_atom": -0.74, "band_gap_with_spin_orbit_eV": 0.0, "states_at_fermi_level_with_spin_orbit_per_eV_per_atom": 0.52, "dimensions_of_bonding": 3, "is_polar": false, "nearest_neighbours_Å": {"Rh–Sn": 2.58, "Y–Sn": 3.15, "Y–Rh": 3.21}, "neighbours": {"Y1": "4 Rh at 3.21 Å, 8 Sn at 3.31 Å and 2 Y at 3.83 Å", "Y2": "6 Sn (2 at 3.15 and 4 at 3.25 Å) and 6 Rh (2 at 3.24 and 4 at 3.28 Å)", "Rh1": "4 Sn (2 at 2.58 and 2 at 2.66 Å), 4 Rh at 3.02 Å and 2 Y at 3.24 Å", "Rh2": "3 Sn (2 at 2.58 and 1 at 2.59 Å) and 6 Y (2 at 3.21 and 4 at 3.28 Å)", "Sn1": "2 Rh at 2.58 Å, 1 Sn at 2.82 Å and 6 Y (2 at 3.15 and 4 at 3.31 Å)", "Sn2": "5 Rh (2 at 2.58, 1 at 2.59 and 2 at 2.66 Å) and 4 Y at 3.25 Å"}, "lowest_mixture_of_other_formulas": [{"formula": "Y4Rh7Sn6", "space_group": "Im-3m", "share_of_atoms": 0.442, "formation_energy_eV_per_atom": -0.865, "structure_is_by_analogy": true}, {"formula": "YRhSn", "space_group": "P-62m", "share_of_atoms": 0.429, "formation_energy_eV_per_atom": -0.951, "structure_is_from": "the Materials Project"}, {"formula": "Y2Rh3Sn5", "space_group": "Cmc2_1", "share_of_atoms": 0.13, "formation_energy_eV_per_atom": -0.755, "structure_is_from": "the Materials Project"}], "energy_above_that_mixture_meV_per_atom": 147}, "structure": {"cell": {"a": 3.832, "b": 4.599, "c": 26.834}, "sites": [["Y", "2a", 0, 0, 0], ["Y", "4j", 0.5, 0, 0.3542], ["Rh", "4i", 0, 0, 0.2571], ["Rh", "4j", 0.5, 0, 0.0962], ["Sn", "4i", 0, 0, 0.4474], ["Sn", "4j", 0.5, 0, 0.1928]], "relaxed_in": "r²SCAN", "before_relaxation": {"source": "a guess, made by putting other elements into a known structure and scaling its cell", "space_group": "Immm", "cell": {"a": 4.269, "b": 4.329, "c": 25.815}, "sites": [["Y", "2a", 0, 0, 0], ["Y", "4j", 0.5, 0, 0.3559], ["Rh", "4i", 0, 0, 0.2499], ["Rh", "4j", 0.5, 0, 0.1009], ["Sn", "4i", 0, 0, 0.4505], ["Sn", "4j", 0.5, 0, 0.1991]]}}, "notes_on_the_results": {"notes": ["DFT reaches this structure both by itself and after a learned potential has taken the relaxation's first steps. No distortion of lower symmetry was looked for, except any that an order of spins or orbitals brings, so the crystal may be unstable against one.", "No lower state came from starting with parallel spins."]}, "run_times": {"relaxation_and_ground_state": ["The learned potential PET-MAD, first guess at the structure, which DFT may not use (11 atoms): 13 s on 4 vCPUs (AMD EPYC).", "r²SCAN single point, 6 runs (11 atoms): from 12 s (144 k-points, light settings) to 31 s (392 k-points) on 4 vCPUs (Intel Xeon), summing to 2.3 min.", "r²SCAN relaxation, 2 runs (11 atoms): 12 s (160 k-points, 6 steps) and 13 s (392 k-points, 5 steps) on 16 vCPUs (AMD EPYC).", "r²SCAN relaxation, 2 runs (11 atoms, 80 k-points): 12 s (2 steps) and 29 s (9 steps) on 4 vCPUs (Intel Xeon).", "r²SCAN single point with band energies (11 atoms, 200 k-points, bands at 174 k-points): 10 s on 16 vCPUs (AMD EPYC).", "r²SCAN single point with density of states (11 atoms, 128 k-points, 1,024-point k-mesh for the density of states): 12 s on 16 vCPUs (AMD EPYC).", "r²SCAN+SOC single point with density of states (11 atoms, 128 k-points, 1,024-point k-mesh for the density of states): 29 s on 16 vCPUs (AMD EPYC).", "Together these used 33 vCPU-minutes."]}}